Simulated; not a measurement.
{"material": "amorphous SiO₂/largely crystalline HfO₂ with an oxide layer of 75% Tl and 25% Ti", "family": "dipole layers between amorphous silica and largely crystalline hafnia", "design": {"dopant": "Tl", "codopant": "Ti", "share": 25}, "added_cations_1e14_per_cm2": {"Ti": 1.81, "Tl": 5.44}, "method": "Learned potentials made this structure. NEP89 quenched the two films, and PET-MAD relaxed them, and then, with every mass set to 25 u, melted the middle of the stack at 5000 K, held it at 3200 K for 4.5 ps, cooled it to 1400 K in 9 ps and then to 100 K, and relaxed it. r²SCAN at 500 eV (PAW, Γ point, dipole correction) then relaxed it for up to 12 steps, towards 0.12 eV/Å. Atoms tagged 0 stayed where the potentials put them, and those tagged 2 moved as one body. The undoped stacks' and crystalline oxides' values were calculated beforehand in the DFT code, with the same PAW files. A threshold shift is the vacuum step of a blank, which is the same stack with a layer of HfO₂, less this stack's.", "check_against_measurements": "This method missed its check: for six elements, differences between mean shifts were 0.32 V off, where 0.25 was allowed and predicting no change gives 0.44. That supports a large change's direction, and not its size. The other quantities are unchecked. Measured with Ti alone, in other stacks: about +0.25 V for 1 nm of its oxide (Maeng et al., Applied Physics Letters 96, 082905, 2010). No measured shift was compared for Tl.", "limits": "There is no silicon channel, gate metal or fixed charge, and the layer was put at the interface by hand. The potentials have no explicit long-range electrostatics. PET-MAD's energies favour large dipoles more than r²SCAN's do, so it probably exaggerates differences between layers. The slab's free faces can set its gap. The melt's height is fixed by an assumed volume for each oxide, which the added thickness mostly repeats.", "note": "This is one small glass. Its step scatters from glass to glass by 0.6 to 1.2 V, depending on the layer, so only the mean of many is a prediction. A state's shares are as the DFT code divides it among the atoms, and another division would give other shares.", "zero_of_the_shifts": "The blank only adds HfO₂ to HfO₂, which should shift nothing, yet its vacuum step lies 0.26 ± 0.05 V from that of the stack with no layer, for an unknown cause. So the zero of these shifts is unsure by about that much, and those from the blank were mostly more negative than the measured ones.", "threshold_shift_of_all_cells_V": {"mean": -0.962, "standard_error": 0.072, "cells": 125, "mean_from_the_stack_with_no_layer": -0.69}, "r2SCAN": {"vacuum_step_hafnia_less_silica_eV": -0.587, "slab_gap_eV": 3.215, "highest_filled_state_shares": {"O": 0.53, "Si": 0.0, "Hf": 0.02, "Ti": 0.04, "Tl": 0.42}, "lowest_empty_state_shares": {"O": 0.39, "Si": 0.04, "Hf": 0.03, "Ti": 0.05, "Tl": 0.49}, "threshold_shift_V": -0.515, "largest_force_left_eV_per_angstrom": 0.086, "dopants": {"Ti": {"effective_coordination_number": 3.86, "oxygen_bond_angstrom": 1.827, "share_of_its_oxygens_on_Si": 0.38, "share_of_its_oxygens_on_Hf": 0.38}, "Tl": {"effective_coordination_number": 2.91, "oxygen_bond_angstrom": 2.544, "share_of_its_oxygens_on_Si": 0.18, "share_of_its_oxygens_on_Hf": 0.82}}, "Si_O_Si_bridges": 45, "oxygens_on_one_Si": 6, "O_O_bonds": 0}, "structure_from_the_learned_potentials": {"cell_angstrom": [10.5, 10.5, 29.0], "elements": "O Si O Si O O Si Si O Si O Si O O O O Si O O O O Si Si O O O Si O O O O O Si O O O O Si O O O O Si O O Si Si Si O O O Si O O Si O O O O O O Si Si O O O O O Si Si Si Si O O O O O Hf O Hf O Hf O O O O Hf O O O Hf O O O Hf Hf O O O O O Hf O O O Hf O O O O O Hf Hf Hf Hf Hf Hf O O Hf O O O O Hf Hf O Hf O O Hf O Hf O O O O Hf Hf Hf O O O O O Ti Tl O Tl Tl Tl O Tl O O Ti O O Tl", "tags": "110001111000001110101000011001101010100010010100000011001001111111111100121211121111221212211211111221221222122112122122212212122222111122121211111111111111111", "positions_angstrom": [[3.69, 0.466, 12.793], [3.613, 1.91, 13.582], [5.775, 4.204, 5.501], [0.482, 7.724, 6.145], [7.397, 4.171, 7.511], [2.511, 3.778, 9.989], [6.902, 1.218, 10.567], [3.475, 2.18, 16.481], [2.684, 2.907, 12.634], [7.151, 4.893, 6.064], [1.87, 5.605, 8.38], [2.647, 4.184, 8.39], [4.549, 8.046, 6.402], [10.038, 4.964, 7.376], [6.906, 2.5, 9.569], [6.409, 5.503, 10.713], [5.909, 6.79, 9.872], [0.224, 9.252, 5.6], [7.227, 7.809, 9.868], [6.677, 8.81, 7.515], [5.021, 2.62, 13.795], [1.114, 0.074, 6.053], [10.056, 5.0, 5.745], [2.691, 8.866, 8.306], [0.391, 0.531, 7.421], [0.788, 6.598, 12.164], [2.039, 2.712, 11.142], [0.072, 7.45, 7.72], [1.223, 1.496, 5.272], [10.109, 5.898, 9.838], [8.201, 1.425, 11.563], [8.544, 4.627, 5.24], [3.348, 8.583, 9.835], [0.797, 4.043, 5.264], [2.046, 0.242, 20.006], [3.434, 2.932, 5.556], [7.004, 10.338, 9.747], [5.918, 7.465, 7.034], [4.088, 4.281, 7.655], [10.306, 6.548, 5.262], [3.258, 0.994, 17.653], [8.363, 1.619, 7.606], [0.286, 5.98, 8.401], [8.671, 3.831, 10.944], [2.669, 10.062, 6.106], [7.617, 4.874, 11.661], [9.507, 0.617, 8.228], [7.537, 9.067, 8.861], [5.611, 6.534, 8.326], [2.092, 7.518, 6.093], [8.942, 9.605, 8.333], [4.738, 3.371, 6.458], [6.986, 4.397, 13.034], [9.801, 1.447, 9.602], [7.131, 2.637, 7.996], [1.788, 3.089, 7.518], [8.595, 6.159, 11.994], [5.706, 2.26, 7.229], [6.842, 6.506, 6.096], [4.421, 7.386, 10.27], [5.465, 1.338, 11.265], [9.409, 2.363, 10.893], [0.952, 8.26, 11.945], [2.134, 8.533, 10.891], [0.422, 2.66, 11.454], [9.993, 8.292, 11.123], [4.251, 9.852, 10.247], [2.716, 1.344, 10.572], [4.018, 0.606, 11.206], [9.92, 6.648, 11.24], [1.808, 2.898, 5.88], [3.081, 8.616, 6.74], [9.05, 0.291, 20.134], [2.038, 9.108, 23.756], [2.162, 2.863, 19.723], [5.538, 9.106, 23.752], [6.712, 7.448, 14.861], [0.145, 6.885, 19.671], [3.851, 5.318, 18.148], [3.789, 2.708, 23.318], [9.059, 5.532, 20.002], [3.798, 1.486, 19.682], [1.618, 9.224, 16.113], [0.221, 3.143, 18.084], [3.791, 4.178, 21.927], [7.29, 4.176, 21.936], [5.684, 4.234, 17.845], [2.047, 6.665, 23.7], [9.631, 7.482, 15.306], [0.288, 4.181, 21.939], [7.288, 2.704, 23.322], [7.484, 0.301, 18.066], [5.483, 0.389, 20.09], [9.038, 6.664, 23.707], [7.912, 6.602, 16.173], [0.231, 1.737, 19.606], [0.135, 0.421, 18.076], [8.925, 8.104, 20.0], [7.389, 3.093, 17.981], [2.042, 3.856, 23.748], [7.292, 1.451, 21.736], [1.88, 9.7, 18.015], [3.796, 6.706, 21.741], [0.28, 1.455, 21.741], [6.16, 4.97, 15.862], [5.541, 5.295, 22.224], [0.286, 9.426, 21.942], [7.291, 6.704, 21.745], [7.712, 2.523, 15.01], [3.787, 9.426, 21.935], [9.036, 3.855, 23.756], [9.039, 4.271, 18.272], [1.924, 4.368, 18.409], [3.79, 7.957, 23.328], [9.056, 9.557, 18.517], [0.288, 7.959, 23.335], [9.038, 5.296, 22.231], [5.6, 7.984, 19.46], [5.539, 1.412, 23.688], [7.288, 7.956, 23.332], [3.787, 1.451, 21.736], [8.977, 2.77, 19.843], [7.29, 9.423, 21.937], [5.54, 6.662, 23.701], [7.258, 6.947, 19.617], [0.287, 2.708, 23.326], [5.258, 2.804, 19.289], [5.539, 0.04, 22.218], [0.29, 6.707, 21.75], [9.036, 9.107, 23.76], [2.037, 0.043, 22.224], [5.536, 3.854, 23.748], [3.974, 6.75, 19.629], [0.362, 5.654, 18.113], [9.032, 4.905, 16.303], [7.241, 5.654, 18.047], [2.036, 1.416, 23.692], [9.036, 0.044, 22.225], [7.209, 1.661, 19.499], [2.041, 5.297, 22.226], [2.025, 5.794, 20.082], [9.034, 1.413, 23.699], [2.51, 3.433, 16.748], [5.646, 5.501, 20.099], [0.937, 9.079, 13.293], [6.402, 3.553, 14.614], [7.061, 0.304, 15.322], [0.35, 8.438, 18.442], [4.522, 6.651, 14.76], [10.245, 2.186, 15.35], [7.517, 8.635, 12.998], [3.008, 1.56, 15.043], [5.424, 9.295, 17.477], [9.52, 10.276, 15.361], [7.897, 8.038, 17.656], [0.164, 9.0, 15.041], [5.002, 2.721, 16.521], [3.02, 8.242, 18.72], [0.658, 5.466, 15.102]]}, "structure_after_r2SCAN": {"cell_angstrom": [10.5, 10.5, 29.0], "elements": "O Si O Si O O Si Si O Si O Si O O O O Si O O O O Si Si O O O Si O O O O O Si O O O O Si O O O O Si O O Si Si Si O O O Si O O Si O O O O O O Si Si O O O O O Si Si Si Si O O O O O Hf O Hf O Hf O O O O Hf O O O Hf O O O Hf Hf O O O O O Hf O O O Hf O O O O O Hf Hf Hf Hf Hf Hf O O Hf O O O O Hf Hf O Hf O O Hf O Hf O O O O Hf Hf Hf O O O O O Ti Tl O Tl Tl Tl O Tl O O Ti O O Tl", "tags": "110001111000001110101000011001101010100010010100000011001001111111111100121211121111221212211211111221221222122112122122212212122222111122121211111111111111111", "positions_angstrom": [[3.695, 0.551, 12.808], [3.652, 2.029, 13.546], [5.775, 4.204, 5.501], [0.482, 7.724, 6.145], [7.397, 4.171, 7.511], [2.52, 3.785, 9.973], [6.902, 1.229, 10.558], [3.454, 2.516, 16.402], [2.72, 2.991, 12.579], [7.151, 4.893, 6.064], [1.87, 5.605, 8.38], [2.647, 4.184, 8.39], [4.549, 8.046, 6.402], [10.038, 4.964, 7.376], [6.92, 2.518, 9.567], [6.398, 5.507, 10.7], [5.897, 6.797, 9.873], [0.224, 9.252, 5.6], [7.212, 7.818, 9.864], [6.677, 8.81, 7.515], [5.086, 2.689, 13.73], [1.114, 0.074, 6.053], [10.056, 5.0, 5.745], [2.691, 8.866, 8.306], [0.391, 0.531, 7.421], [0.736, 6.719, 12.184], [2.038, 2.732, 11.125], [0.072, 7.45, 7.72], [1.223, 1.496, 5.272], [10.13, 5.884, 9.845], [8.201, 1.426, 11.556], [8.544, 4.627, 5.24], [3.342, 8.6, 9.84], [0.797, 4.043, 5.264], [1.976, 0.625, 19.896], [3.434, 2.932, 5.556], [6.999, 10.356, 9.723], [5.918, 7.465, 7.034], [4.088, 4.281, 7.655], [10.306, 6.548, 5.262], [3.251, 1.342, 17.575], [8.363, 1.619, 7.606], [0.286, 5.98, 8.401], [8.649, 3.844, 10.992], [2.669, 10.062, 6.106], [7.601, 4.919, 11.684], [9.507, 0.617, 8.228], [7.537, 9.067, 8.861], [5.611, 6.534, 8.326], [2.092, 7.518, 6.093], [8.942, 9.605, 8.333], [4.738, 3.371, 6.458], [6.969, 4.523, 13.073], [9.795, 1.458, 9.6], [7.131, 2.637, 7.996], [1.788, 3.089, 7.518], [8.579, 6.219, 11.951], [5.706, 2.26, 7.229], [6.842, 6.506, 6.096], [4.409, 7.397, 10.262], [5.459, 1.355, 11.234], [9.401, 2.381, 10.894], [0.888, 8.366, 11.886], [2.117, 8.564, 10.875], [0.422, 2.682, 11.433], [9.974, 8.332, 10.989], [4.243, 9.863, 10.27], [2.7, 1.35, 10.568], [4.008, 0.632, 11.213], [9.907, 6.698, 11.209], [1.808, 2.898, 5.88], [3.081, 8.616, 6.74], [9.018, 0.667, 20.011], [1.993, 9.5, 23.648], [2.125, 3.247, 19.624], [5.494, 9.498, 23.644], [6.726, 7.693, 14.692], [0.102, 7.267, 19.564], [3.79, 5.715, 18.03], [3.744, 3.1, 23.21], [9.015, 5.923, 19.907], [3.752, 1.864, 19.592], [1.6, 9.537, 16.012], [0.182, 3.523, 18.001], [3.746, 4.57, 21.819], [7.246, 4.568, 21.828], [5.635, 4.647, 17.794], [2.002, 7.057, 23.593], [9.621, 7.751, 15.209], [0.243, 4.572, 21.832], [7.243, 3.096, 23.215], [7.452, 0.69, 17.945], [5.445, 0.771, 19.98], [8.993, 7.056, 23.6], [7.891, 6.921, 16.07], [0.198, 2.101, 19.502], [0.101, 0.813, 17.933], [8.877, 8.497, 19.875], [7.316, 3.49, 17.947], [1.997, 4.248, 23.64], [7.248, 1.843, 21.629], [1.838, 10.073, 17.906], [3.752, 7.098, 21.634], [0.236, 1.846, 21.634], [6.115, 5.298, 15.801], [5.496, 5.687, 22.116], [0.241, 9.818, 21.834], [7.247, 7.096, 21.638], [7.629, 2.762, 15.14], [3.742, 9.818, 21.828], [8.992, 4.247, 23.648], [8.988, 4.632, 18.209], [1.886, 4.741, 18.313], [3.745, 8.349, 23.221], [9.018, 9.94, 18.378], [0.243, 8.351, 23.228], [8.994, 5.688, 22.124], [5.558, 8.361, 19.355], [5.495, 1.804, 23.58], [7.244, 8.348, 23.224], [3.743, 1.843, 21.628], [8.945, 3.144, 19.747], [7.246, 9.815, 21.83], [5.495, 7.054, 23.594], [7.224, 7.343, 19.512], [0.242, 3.1, 23.218], [5.164, 3.187, 19.173], [5.495, 0.432, 22.111], [0.246, 7.099, 21.642], [8.992, 9.499, 23.652], [1.992, 0.435, 22.117], [5.491, 4.246, 23.641], [3.925, 7.133, 19.525], [0.324, 6.039, 18.011], [8.988, 5.212, 16.22], [7.214, 6.036, 17.952], [1.992, 1.808, 23.585], [8.992, 0.435, 22.118], [7.166, 2.019, 19.396], [1.997, 5.688, 22.118], [1.983, 6.175, 19.977], [8.99, 1.805, 23.591], [2.474, 3.753, 16.674], [5.599, 5.872, 19.967], [0.811, 9.286, 13.164], [6.314, 3.753, 14.685], [7.019, 0.518, 15.137], [0.322, 8.829, 18.361], [4.536, 6.932, 14.594], [10.19, 2.453, 15.414], [7.651, 8.856, 12.891], [2.998, 1.811, 15.006], [5.353, 9.671, 17.388], [9.486, 10.521, 15.317], [7.874, 8.408, 17.511], [0.139, 9.269, 14.962], [4.97, 3.1, 16.4], [2.99, 8.644, 18.638], [0.635, 5.725, 15.089]]}, "run_times": ["melt and quench of 2 cells with the learned potential PET-MAD, 64 runs (159 atoms): 1,997 to 5,311 s each on 4 vCPUs (AMD EPYC, Intel Xeon).", "r²SCAN relaxation, 125 runs (159 atoms): 112 to 1,273 s each on 16 vCPUs (AMD EPYC, Intel Xeon).", "HSE06 single point, 4 runs (159 atoms): 459 to 720 s each on 16 vCPUs (AMD EPYC)."]}